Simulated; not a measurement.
{"formula": "C17H16ClN3O2", "space_group": "P-1", "property": "effective masses", "method": {"name": "r²SCAN+rVV10 without spin–orbit coupling or phonons, as the bare bands' conductivity masses, averaged over each edge's carriers at 300 K", "program": "The DFT code and BoltzTraP2 26.3.1"}, "notes": ["A carrier's mass is the harmonic mean over directions.", "The distance to the next band is the least at one k-point, among the states within 0.1 eV of the edge.", "A density-of-states mass gives the effective density of states at 300 K, and can lie under the conductivity mass where a band isn't parabolic.", "Values are capped at 50 mₑ. A heavier mass is only rough, and the interpolation's noise can make it far too light.", "Coordinates of k are in the reciprocal axes of the conventional cell.", "The remaining notes are on the crystal's structure and ground state.", "In a crystal of molecules, the gap in r²SCAN+rVV10 was typically 35 to 45% narrower than by G₀W₀ in our tests."], "structure": {"cell": {"a": 6.841, "b": 9.088, "c": 13.292, "alpha": 101.3, "beta": 103.24, "gamma": 106.39}, "sites": [["C", "2i", 0.1425, 0.2421, 0.4791], ["C", "2i", 0.1636, 0.2096, 0.5773], ["C", "2i", 0.1693, 0.7398, 0.8676], ["C", "2i", 0.1888, 0.8807, 0.8393], ["C", "2i", 0.2024, 0.4006, 0.4734], ["C", "2i", 0.2333, 0.0213, 0.9188], ["C", "2i", 0.2446, 0.3345, 0.6733], ["C", "2i", 0.2429, 0.5802, 0.3663], ["C", "2i", 0.2465, 0.8622, 0.0473], ["C", "2i", 0.2602, 0.0129, 0.0276], ["C", "2i", 0.2689, 0.3086, 0.7786], ["C", "2i", 0.2837, 0.5261, 0.5679], ["C", "2i", 0.2834, 0.8502, 0.1536], ["C", "2i", 0.3042, 0.4913, 0.666], ["C", "2i", 0.2974, 0.1438, 0.1151], ["C", "2i", 0.3242, 0.9821, 0.2363], ["C", "2i", 0.3256, 0.129, 0.218], ["H", "2i", 0.0829, 0.1466, 0.4047], ["H", "2i", 0.0884, 0.4061, 0.0334], ["H", "2i", 0.1203, 0.0874, 0.5815], ["H", "2i", 0.1259, 0.6299, 0.8046], ["H", "2i", 0.1452, 0.644, 0.3962], ["H", "2i", 0.1662, 0.8812, 0.7564], ["H", "2i", 0.2191, 0.5705, 0.2811], ["H", "2i", 0.2299, 0.5492, 0.0058], ["H", "2i", 0.2761, 0.2647, 0.9523], ["H", "2i", 0.2814, 0.7366, 0.1678], ["H", "2i", 0.3021, 0.2591, 0.1028], ["H", "2i", 0.3308, 0.4148, 0.8477], ["H", "2i", 0.3309, 0.6493, 0.5657], ["H", "2i", 0.3463, 0.2287, 0.2841], ["H", "2i", 0.3698, 0.5888, 0.7394], ["H", "2i", 0.4116, 0.6437, 0.4106], ["O", "2i", 0.1779, 0.4199, 0.3737], ["O", "2i", 0.2331, 0.454, 0.0308], ["N", "2i", 0.1983, 0.7259, 0.9673], ["N", "2i", 0.2232, 0.1675, 0.7918], ["N", "2i", 0.2511, 0.1619, 0.8952], ["Cl", "2i", 0.378, 0.9686, 0.3677]], "relaxed_in": "r²SCAN+rVV10", "starting_structure": "a measured one from the Crystallography Open Database"}, "values": {"electron_mass_mₑ": 8.4, "electron_masses_by_direction_mₑ": {"at 3° from a": 3.9, "at 20° from [01−1]": 14, "at 4° from [111]": 40}, "electron_density_of_states_mass_mₑ": 6.5, "effective_density_of_conduction_states_at_300_K_per_cm3": 4.1e+20, "conduction_bottom_at": "zone-boundary point k = (−0.5, 0.5, 0.5)", "distance_to_the_next_conduction_band_eV": 0.14, "hole_mass_mₑ": 8.5, "hole_masses_by_direction_mₑ": {"at 4° from [01−1]": 4.1, "at 6° from a": 9.9, "at 23° from [111]": "over 50"}, "hole_density_of_states_mass_mₑ": 9.6, "effective_density_of_valence_states_at_300_K_per_cm3": 7.5e+20, "valence_top_at": "near k = (0.33, 0.2, 0)", "distance_to_the_next_valence_band_eV": 0.03}, "ground_state": {"method": "r²SCAN+rVV10", "program": "dft", "energy_above_hull_meV_per_atom": 251, "magnetic_order": "none"}, "notes_on_the_results": {"notes": ["Holes, whose edge lies at a point near k = (0.33, 0.2, 0): 4.11 mₑ at 4° from [01−1], 9.93 at 6° from a and 99 at 23° from [111], with a harmonic mean of 8.47. Their density-of-states mass, with all bands and valleys, is 9.64 mₑ. At the edge's own wavevector, the next band lies 0.29 eV lower. Among the states within 0.1 eV of the edge, that vertical distance falls to about 0.03 eV."], "on_the_method": {"known_error": "We have no test on crystals of molecules or on bands as narrow as its electrons' and holes', whose masses depend strongly on the functional, and whose real carriers often hop as small polarons."}}, "run_times": {"this_property": ["r²SCAN+rVV10 single point with band energies, 6 runs (78 atoms, 18 k-points): from 9 s (bands at 1 k-point) to 5.4 min (bands at 320 k-points) on 16 vCPUs (Intel Xeon), summing to 12 min.", "BoltzTraP2, band interpolation and Boltzmann transport (78 atoms, 4 bands, 413 irreducible k-points): 3 s on 4 vCPUs (AMD EPYC).", "Together these used 3.1 vCPU-hours."]}}